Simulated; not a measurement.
{"material": "WSi₂N₄ on MoTeSe", "family": "stacked monolayers of unlike semiconductors", "design": {"first": "MoTeSe", "second": "WSi2N4"}, "what": "The band offsets of one monolayer on another. The barrier for an electron is the second sheet's conduction edge less the first's, and for a hole the first's valence edge less the second's. Where a sheet's two faces are of different elements, the one named last faces the other sheet. A polar sheet's free structure may be given either way up. No sheet's stability was tested. Structures are Cartesian, in Å.", "method": "Each free sheet is relaxed in r²SCAN+rVV10 within its structure type, after a rough relaxation in PBEsol. Its band edges against the vacuum are HSE06's, with r²SCAN's shift by spin–orbit coupling. A slightly strained common cell, relaxed in r²SCAN+rVV10, adds the dipole that joining makes. It stands for a twisted or incommensurate stack, on which the spacing and binding depend. The sheets' mixing of states and screening of each other are left out, as are excitons, and an alloy is one ordered cell. All is in VASP, without spin polarisation.", "check_against_measurements": {"summary": "No barrier for electrons was scored against a measurement in this family. Five between dichalcogenides of Mo, W or Pt were missed by 0.07 eV on average (Baranowski 2017, Li 2021, Catanzaro 2023, Zhao 2024, Zhang 2025). The one that was found for another sheet, from MoS₂ into BN, is converted from two measurements for holes that disagree (Xing 2020, Huberich 2026), and the calculation is 1.3 eV under their mean. The barrier for holes failed its check, mostly through doubtful measurements that it missed by up to 2.8 eV, as from WSe₂ into SnS₂ (Zribi 2019). It was 0.4 to 0.5 eV too small into BN from three dichalcogenides (Ulstrup 2019, Sushko 2020, Magorrian 2022), and 0.4 too large from MoSe₂ into PbI₂ (Xiao 2020). From WS₂ into GaS it is 0.97 eV, against 0.58 for stoichiometric GaS and 0.92 for a sulphur-poor film (Lu 2021). The least change below is a guess from those misses. No binding energy was checked.", "properties": {"barrier for electrons": {"bar": "unchecked", "least_change_taken_as_resolved": "0.6 eV"}}, "failed": {"barrier for holes": "an error in a change of 1.12 eV, against a bar of 0.35 and 1.07 for predicting no change, mostly through three doubtful measurements among nine"}}, "caution": "Some of these results are doubtful; see the notes after them.", "first": {"name": "MoTeSe", "formula": "MoTeSe", "structure_type": "trigonal prisms, like MoS₂", "edges_against_the_facing_vacuum_eV": {"r2SCAN": {"valence": -5.721, "conduction": -4.343}, "HSE06": {"valence": -5.924, "conduction": -4.208}, "HSE06_with_spin_orbit_shift": {"valence": -5.808, "conduction": -4.215}}, "edges_in_this_cell's_zone": ["K", "K"], "gap_eV": 1.592, "least_direct_gap_eV": 1.592, "vacuum_rise_from_far_to_facing_side_eV": 0.82, "before_relaxing": {"symbols": ["Se", "Mo", "Te"], "cell": [[3.3536, 0.0, 0.0], [-1.6768, 2.904303, 0.0], [0.0, 0.0, 17.613473]], "positions": [[-0.0, 1.936202, 7.0], [0.0, 0.0, 8.674731], [-0.0, 1.936202, 10.613473]]}, "relaxed": {"symbols": ["Se", "Mo", "Te"], "cell": [[3.423682, 0.0, 0.0], [-1.711841, 2.964995, 0.0], [0.0, 0.0, 17.458476]], "positions": [[-0.0, 1.976664, 7.0], [-0.0, 0.0, 8.606471], [-0.0, 1.976664, 10.458476]]}}, "second": {"name": "WSi2N4", "formula": "WSi2N4", "structure_type": "seven planes, like MoSi₂N₄", "edges_against_the_facing_vacuum_eV": {"r2SCAN": {"valence": -5.199, "conduction": -2.913}, "HSE06": {"valence": -5.583, "conduction": -2.824}, "HSE06_with_spin_orbit_shift": {"valence": -5.598, "conduction": -2.868}}, "edges_in_this_cell's_zone": ["Γ", "K"], "gap_eV": 2.73, "least_direct_gap_eV": 2.76, "vacuum_rise_from_far_to_facing_side_eV": 0.0, "before_relaxing": {"symbols": ["N", "Si", "N", "W", "N", "Si", "N"], "cell": [[2.9484, 0.0, 0.0], [-1.4742, 2.553389, 0.0], [0.0, 0.0, 21.318539]], "positions": [[1.4742, 0.85113, 7.0], [0.0, 1.70226, 7.643982], [0.0, 1.70226, 9.463982], [0.0, 0.0, 10.659269], [0.0, 1.70226, 11.854557], [0.0, 1.70226, 13.674557], [1.4742, 0.85113, 14.318539]]}, "relaxed": {"symbols": ["N", "Si", "N", "W", "N", "Si", "N"], "cell": [[2.895136, 0.0, 0.0], [-1.447568, 2.507261, 0.0], [0.0, 0.0, 20.969224]], "positions": [[1.447568, 0.835754, 7.0], [0.0, 1.671507, 7.492922], [0.0, 1.671507, 9.227917], [0.0, -0.0, 10.484612], [0.0, 1.671507, 11.741307], [0.0, 1.671507, 13.476302], [1.447568, 0.835754, 13.969224]]}}, "alignment": "type II, with electrons in MoTeSe and holes in WSi₂N₄, 1.54 eV apart", "barriers_from_first_into_second_eV": {"electron": 1.191, "hole": -0.054}, "stack": {"principal_strains": [[-0.0117, -0.0117], [0.0121, 0.0121]], "spacing_A": 3.413, "rigid_binding_meV_per_A2": 19.27, "rise_of_second_sheet_by_the_dipole_eV": -0.156, "before_relaxing": {"symbols": ["Se", "Mo", "Te", "Se", "Mo", "Te", "Se", "Mo", "Te", "N", "Si", "N", "W", "N", "Si", "N", "N", "Si", "N", "W", "N", "Si", "N", "N", "Si", "N", "W", "N", "Si", "N", "N", "Si", "N", "W", "N", "Si", "N"], "cell": [[5.860547, 0.0, 0.0], [-2.930273, 5.075383, 0.0], [0.0, 0.0, 27.5597]], "positions": [[1.953517, 3.383589, 10.458476], [0.0, 3.383589, 8.852005], [1.953517, 3.383589, 7.0], [1.953516, 0.0, 10.458476], [0.0, 0.0, 8.852005], [1.953516, 0.0, 7.0], [-0.976757, 1.691794, 10.458476], [2.930274, 1.691794, 8.852005], [-0.976757, 1.691794, 7.0], [4.705411, 1.015897, 20.5597], [0.31, 1.861795, 20.066778], [0.31, 1.861795, 18.331783], [-1.155137, 2.707692, 17.075088], [0.31, 1.861795, 15.818393], [0.31, 1.861795, 14.083398], [4.705411, 1.015897, 13.590476], [1.775137, 1.015897, 20.5597], [3.240273, 1.861795, 20.066778], [3.240273, 1.861795, 18.331783], [1.775137, 2.707692, 17.075088], [3.240273, 1.861795, 15.818393], [3.240273, 1.861795, 14.083398], [1.775137, 1.015897, 13.590476], [3.240274, 3.553589, 20.5597], [-1.155137, 4.399486, 20.066778], [-1.155137, 4.399486, 18.331783], [0.31, 0.17, 17.075088], [-1.155137, 4.399486, 15.818393], [-1.155137, 4.399486, 14.083398], [3.240274, 3.553589, 13.590476], [0.31, 3.553589, 20.5597], [1.775137, 4.399486, 20.066778], [1.775137, 4.399486, 18.331783], [3.240274, 0.17, 17.075088], [1.775137, 4.399486, 15.818393], [1.775137, 4.399486, 14.083398], [0.31, 3.553589, 13.590476]]}, "relaxed": {"symbols": ["Se", "Mo", "Te", "Se", "Mo", "Te", "Se", "Mo", "Te", "N", "Si", "N", "W", "N", "Si", "N", "N", "Si", "N", "W", "N", "Si", "N", "N", "Si", "N", "W", "N", "Si", "N", "N", "Si", "N", "W", "N", "Si", "N"], "cell": [[5.860547, 0.0, 0.0], [-2.930273, 5.075383, 0.0], [0.0, 0.0, 27.834317]], "positions": [[1.949178, 3.383946, 10.492634], [0.000291, 3.384078, 8.86634], [1.954228, 3.383632, 7.0], [1.954631, -0.005364, 10.49129], [-0.000405, -0.000251, 8.870614], [1.952774, 0.000952, 7.000164], [-0.974408, 1.697287, 10.488982], [2.929531, 1.692056, 8.871061], [-0.977618, 1.691276, 7.000044], [4.705523, 1.015884, 20.834317], [0.309964, 1.861734, 20.352471], [0.31, 1.86165, 18.615094], [-1.155403, 2.707864, 17.366507], [0.309806, 1.862294, 16.11984], [0.309215, 1.861937, 14.381376], [4.704724, 1.013139, 13.908434], [1.775264, 1.015854, 20.834228], [3.240267, 1.861752, 20.352467], [3.240463, 1.861689, 18.615116], [1.77482, 2.707457, 17.366824], [3.24043, 1.86225, 16.12027], [3.240746, 1.861945, 14.382159], [1.775025, 1.019094, 13.905069], [3.240373, 3.55358, 20.834055], [-1.155175, 4.399499, 20.352406], [-1.155026, 4.399624, 18.614894], [0.309716, 0.169843, 17.366104], [-1.154588, 4.399898, 16.118677], [-1.154392, 4.400617, 14.379111], [3.242903, 3.55343, 13.902657], [0.310101, 3.553583, 20.833972], [1.775122, 4.399522, 20.352438], [1.77529, 4.399464, 18.61502], [3.240133, 0.169854, 17.366257], [1.775244, 4.397987, 16.119337], [1.775581, 4.397528, 14.380434], [0.309509, 3.553141, 13.900408]]}}, "notes_on_the_results": {"warnings": ["One barrier is too near zero for this method to settle the type of alignment."]}, "run_times": ["r²SCAN+rVV10 relaxation of a free sheet in VASP, on 9×9 k-points (3 atoms): 276 s on 16 vCPUs (Intel Xeon).", "r²SCAN and HSE06 bands of a free sheet in VASP, on 18×18 k-points, 2 runs (3 to 7 atoms): 312 to 476 s each on 16 vCPUs (Intel Xeon).", "r²SCAN bands of a free sheet with spin–orbit coupling in VASP, on 36×36 k-points, 2 runs (3 to 7 atoms): 416 to 925 s each on 16 vCPUs (AMD EPYC, Intel Xeon).", "r²SCAN+rVV10 relaxation of a free sheet in VASP, on 11×11 k-points (7 atoms): 219 s on 16 vCPUs (AMD EPYC).", "r²SCAN+rVV10 search for the stack's spacing in VASP, on 4×4 k-points (37 atoms): 549 s on 16 vCPUs (Intel Xeon).", "r²SCAN+rVV10 relaxation of the stack in VASP, on 4×4 k-points (37 atoms): 1,024 s on 16 vCPUs (AMD EPYC).", "r²SCAN+rVV10 energy and dipole of the stack in VASP, on 4×4 k-points (37 atoms): 360 s on 16 vCPUs (AMD EPYC).", "r²SCAN+rVV10 energy and dipole of the stack's lower sheet in VASP, on 4×4 k-points (9 atoms): 241 s on 16 vCPUs (AMD EPYC).", "r²SCAN+rVV10 energy and dipole of the stack's upper sheet in VASP, on 4×4 k-points (28 atoms): 375 s on 16 vCPUs (AMD EPYC)."]}